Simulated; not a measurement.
{"formula": "Y3Cu11Si4", "space_group": "P6_3/mmc", "property": "plasma frequency and Fermi velocity", "method": {"name": "r²SCAN", "program": "The DFT code and BoltzTraP2 26.3.1", "known_error": "In our tests on 28 metals, its plasma frequencies missed the measured ones by 13% in the median and were mostly too high, most of all in the magnets Fe and FeSn, at 1.7 and 2.6 times the measured."}, "notes": ["BoltzTraP2 interpolated the bands from 1600 irreducible k-points. The sums over the Fermi surface are at 300 K, without spin–orbit coupling. The plasma frequency is Drude's, unscreened. All electrons are taken to have one mean free path λ, which isn't calculated. Correlations that make electrons heavier are left out."], "values": {"plasma_frequency_eV": 2.43, "rms_fermi_velocity_1e5_m_per_s": 3.09, "resistivity_times_mean_free_path_1e-16_ohm_m2": 28.7, "lowest_plasma_frequency_eV": 1.93, "highest_plasma_frequency_eV": 2.64, "resistivity_times_mean_free_path_along_best_axis_1e-16_ohm_m2": 24.9, "resistivity_times_mean_free_path_along_worst_axis_1e-16_ohm_m2": 41.2}, "structure": {"cell": {"a": 8.376, "c": 8.556}, "sites": [["Y", "6h", 0.1983, 0.3966, 0.25], ["Cu", "4f", "1/3", "2/3", 0.5118], ["Cu", "6h", 0.5665, 0.133, 0.25], ["Cu", "12k", 0.1509, 0.3018, 0.5912], ["Si", "2b", 0, 0, 0.25], ["Si", "6g", 0.5, 0, 0]], "relaxed_in": "r²SCAN", "starting_structure": "a calculated one from the Materials Cloud three-dimensional crystals database, as copied in the data set Massive Atomic Diversity"}, "ground_state": {"method": "r²SCAN", "program": "dft", "energy_above_hull_meV_per_atom": 89, "magnetic_order": "none"}, "notes_on_the_results": {"notes": ["The plasma frequency is 2.64 eV in the ab plane and 1.93 along c, with a root mean square of 2.43. On their own k-mesh, these sums have 0.34 states per eV and atom at the Fermi level.", "The resistivity times λ is 24.9 × 10⁻¹⁶ Ω m² in the ab plane and 41.2 along c, with a harmonic mean of 28.7."]}, "run_times": {"this_property": ["r²SCAN single point with band energies, 16 runs (36 atoms, 5×5×5 k-mesh): from 26 s (bands at 28 k-points) to 2.7 min (bands at 320 k-points) on 16 vCPUs, summing to 30 min.", "BoltzTraP2, band interpolation and Boltzmann transport, 6 runs (36 atoms, 10 bands): from 2 s (28 irreducible k-points) to 26 s (1,600 irreducible k-points) on 4 vCPUs (Intel Xeon), summing to 42 s.", "Together these used 8.0 vCPU-hours."]}}